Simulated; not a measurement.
{"formula": "Ni2Co3O8", "space_group": "C2/m", "property": "surface energy and work function", "of": {"face": "(1 0 0)", "termination": "Ni, with 2 O at 0.82 Å beneath it as cut"}, "method": {"name": "r²SCAN on a slab", "program": "dft", "known_error": "In our r²SCAN tests on four faces of Fe and Ni, work functions were 0.25 to 1.0 eV too low, and Fe's mean surface energy matched measurement; other magnets' are untested."}, "notes": ["The slab was started in the crystal's magnetic order, and no other was tried at the face.", "The surface stress is rough: in our test on one face of a metal, it went from 0.8 to 1.9 N/m with the mesh and the thickness.", "The moments are sizes, for each element's outermost atoms, however deep those lie. Each is within a sphere whose radius is about 0.4 of its atom's shortest bond, so a change in that bond at the face changes the value by that alone.", "The cut breaks 15.0 Ni–O (1.97 Å) bonds per nm², besides 3.8 Ni–O (2.71 Å) contacts, for the two new faces together.", "In r²SCAN+U (U = 2.4 eV on Ni and 2.3 eV on Co) the crystal is a metal. Here it's relaxed and cut without the U, which our slabs keep only for closed shells, or for magnets with a clear gap. The slab's d or f electrons may still have settled in other orbitals than the crystal's, which isn't checked directly.", "The slab's atoms weren't shaken in DFT, so any distortion that orders the orbitals at the face may have been missed. In our tests with a U on six faces whose ions have a choice of orbitals, shaking lowered two surface energies, by 12 and 23%.", "The slab is bare and stoichiometric. A learned potential (PET-OMat) chose its cut and starting positions, from which r²SCAN relaxed it. A reconstruction may have been missed, and no other thickness was tried.", "The remaining notes are on the crystal's structure and ground state.", "Without a U, r²SCAN can turn an insulating oxide or halide with moments into a metal.", "r²SCAN can give a metal moments that are too large, or that the real one lacks, and can choose the wrong order."], "values": {"surface_energy_J_per_m2": 0.94, "work_function_eV": 5.63, "tensile_surface_stress_averaged_over_directions_N_per_m": -0.8, "outer_atoms_move_out_from_slab_middle_A": {"Ni": -0.4}, "moment_within_spheres_of_topmost_atoms_μB": {"Ni": 1.24, "O": 0.05, "Co": 0.51}, "their_moment_within_spheres_in_the_crystal_μB": {"Ni": 1.41, "O": 0.04, "Co": {"least": 0, "greatest": 0.57}}}, "structure": {"cell": {"a": 9.077, "b": 5.565, "c": 4.782, "beta": 96.79}, "sites": [["Ni", "4i", 0.2858, 0, 0.9425], ["Co", "2a", 0, 0, 0], ["Co", "4h", 0, 0.2523, 0.5], ["O", "4i", 0.1052, 0, 0.3551], ["O", "4i", 0.3993, 0, 0.6381], ["O", "8j", 0.1227, 0.2293, 0.8478]], "relaxed_in": "r²SCAN", "starting_structure": "a calculated one from the Alexandria database", "slab": {"atoms": 78, "thickness_A": 13.5, "surface_cell": {"a": 5.56, "b": 9.56, "gamma": 90.0}}}, "ground_state": {"method": "r²SCAN", "program": "dft", "energy_above_hull_meV_per_atom": 27, "magnetic_order": "antiferromagnetic"}, "run_times": {"this_property": ["The learned potential PET-OMat, first guess at the structure, which DFT may not use (26 atoms): 11 s on 4 vCPUs (Intel Xeon).", "The learned potential PET-OMat, screening and relaxations of candidate slabs, 4 runs: from 2.0 min (at most 96 atoms, 1 face) to 6.0 min (at most 134 atoms, 7 faces) on 16 vCPUs (AMD EPYC), summing to 14 min.", "r²SCAN relaxation in a fixed cell, 3 runs (78 atoms, spin-polarised, cell with vacuum): from 3.1 min (28 k-points, 6 steps) to 7.9 min (28 k-points, 7 steps) on 16 vCPUs (AMD EPYC), summing to 16 min.", "r²SCAN single point, 6 runs (spin-polarised): from 2.9 min (26 atoms, 840 k-points) to 6.1 min (78 atoms, 64 k-points, cell with vacuum) on 16 vCPUs (AMD EPYC), summing to 24 min.", "Together these used 14 vCPU-hours.", "These runs were for 3 cuts of its faces together."]}}